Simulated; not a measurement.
{"formula": "Pd2Au5In", "space_group": "Pbam", "property": "band gap", "method": {"name": "HSE06, without phonons or spin–orbit coupling", "program": "dft", "known_error": "In our tests HSE06 closed several narrow gaps, of up to 0.3 eV, and an optical one of 0.75 eV. A zero can also be false where the real crystal has a lower symmetry."}, "values": {"band_gap_eV": 0.0, "band_gap_with_spin_orbit_eV": null}, "structure": {"cell": {"a": 5.808, "b": 11.611, "c": 4.063}, "sites": [["Pd", "4g", 0.2323, 0.3806, 0], ["Au", "2b", 0, 0, 0.5], ["Au", "4g", 0.2335, 0.129, 0], ["Au", "4h", 0.017, 0.7499, 0.5], ["In", "2d", 0, 0.5, 0.5]], "relaxed_in": "r²SCAN", "starting_structure": "a calculated one from the Alexandria database"}, "ground_state": {"method": "r²SCAN", "program": "dft", "energy_above_hull_meV_per_atom": 9, "band_gap_eV": 0.0, "band_gap_with_spin_orbit_eV": 0.0, "magnetic_order": "none"}, "notes_on_the_results": {"notes": ["HSE06 with spin–orbit coupling wasn't run, since so plain a metal would have no gap with it either."]}, "run_times": {"this_property": ["HSE06 single point with band energies (16 atoms, 64 k-points, bands at 10 k-points): 81 s on 16 vCPUs (Intel Xeon)."]}}